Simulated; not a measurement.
{"formula": "MoCo2Ru", "space_group": "P4/mmm", "property": "relaxed structure and formation energy", "method": {"name": "r²SCAN", "program": "dft", "known_error": "On magnetic metals in our tests, it missed measured formation enthalpies by 0.08 eV per atom and volumes by 2% on average. Its competing phases and elements may have used any of our builds. Put on one zero, their energies agreed within 0.13 meV per atom in nine of ten, but about one magnetic run in fifty ended in another state."}, "notes": ["A learned potential took the relaxation's first steps, and DFT finished it. No distortion of lower symmetry was looked for, except any that an order of spins or orbitals brings, so the crystal may be unstable against one.", "The hull is built from a list of measured and predicted phases of these elements, in the same method. Most of those were relaxed by a learned potential and then loosely by DFT, which in a few left the potential's cell as it was.", "In our tests the cohesive energies of 22 transition metals missed by 0.4 eV per atom on average, and a compound carries its elements' errors in proportion.", "The states at the Fermi level are averaged over about 0.1 eV.", "The formation energy is relative to bcc Mo, ferromagnetic fcc Co (lower in r²SCAN than its usual form) and hcp Ru.", "Our list of phases has no other structure of this formula, so none was compared.", "r²SCAN puts the magnetic metals Cr, Fe and Co too low in energy beside many of their compounds, so one that has been made can seem unstable, most of all where that element is among its competing phases. In our tests, the formation energies of CoSb, Co₂P, Zr₂Co, HfCo₂, FeGe, FeSi and Cr₃Si lay about 0.1 to 0.2 eV per atom above measured ones, but those of Pt's alloys with Cr or Fe (CrPt₃, FePt, FePt₃ and Fe₃Pt) lay about as far below.", "r²SCAN can give a metal moments that are too large, or that the real one lacks, and can choose the wrong order."], "values": {"formation_energy_eV_per_atom": 0.119, "energy_above_hull_meV_per_atom": 136, "cohesive_energy_eV_per_atom": 5.23, "band_gap_eV": 0.0, "states_at_fermi_level_per_eV_per_atom": 0.6, "unenhanced_sommerfeld_coefficient_mJ_per_K2_per_mol_of_atoms": 1.4, "density_g_per_cm3": 10.45, "volume_Å3_per_atom": 12.51, "magnetic_order": "antiferromagnetic", "kind_of_order_is_decided_in_this_method": true, "net_moment_μB_per_formula_unit": 0.0, "dimensions_of_bonding": 3, "is_polar": false, "nearest_neighbours_Å": {"Co–Ru": 2.6, "Mo–Co": 2.6}, "neighbours": {"Mo": "8 Co at 2.60 Å and 4 Ru at 2.61 Å [cuboctahedron]", "Co": "4 Mo at 2.60 Å, 4 Ru at 2.60 Å and 4 Co at 2.61 Å [cuboctahedron]", "Ru": "8 Co at 2.60 Å and 4 Mo at 2.61 Å [cuboctahedron]"}, "shortest_distances_of_other_pairs_Å": {"Mo–Mo": 3.67, "Ru–Ru": 3.67}, "lowest_mixture_of_other_formulas": [{"formula": "Co", "share_of_atoms": 0.5}, {"formula": "MoRu3", "space_group": "P6_3/mmc", "share_of_atoms": 0.333, "formation_energy_eV_per_atom": -0.05, "structure_is_from": "the Materials Project"}, {"formula": "Mo", "share_of_atoms": 0.167}], "energy_above_that_mixture_meV_per_atom": 136}, "structure": {"cell": {"a": 3.691, "c": 3.674}, "sites": [["Mo", "1a", 0, 0, 0], ["Co", "2e", 0, 0.5, 0.5], ["Ru", "1c", 0.5, 0.5, 0]], "relaxed_in": "r²SCAN", "before_relaxation": {"source": "a calculated one from the Alexandria database", "space_group": "P4/mmm", "cell": {"a": 3.679, "c": 3.714}, "sites": [["Mo", "1a", 0, 0, 0], ["Co", "2e", 0, 0.5, 0.5], ["Ru", "1c", 0.5, 0.5, 0]]}}, "run_times": {"relaxation_and_ground_state": ["The learned potential PET-OMat, first guess at the structure, which DFT may not use (4 atoms): 7 s on 4 vCPUs (AMD EPYC).", "r²SCAN single point (4 atoms, 192 k-points, spin-polarised): 10 s on 4 vCPUs (Intel Xeon).", "r²SCAN relaxation, 2 runs (4 atoms, 686 k-points, spin-polarised): 19 s (5 steps) and 41 s (7 steps) on 4 vCPUs (Intel Xeon).", "r²SCAN relaxation, 3 runs (spin-polarised): from 14 s (4 atoms, 4,056 k-points, 5 steps) to 21 s (4 atoms, 4,056 k-points, 6 steps) on 16 vCPUs, summing to 53 s.", "r²SCAN single point, 12 runs (light settings): from 5 s (4 atoms, 640 k-points) to 31 s (8 atoms, 320 k-points, spin-polarised) on 4 vCPUs (Intel Xeon), summing to 3.0 min.", "r²SCAN single point (8 atoms, 2,028 k-points, spin-polarised): 16 s on 16 vCPUs (AMD EPYC).", "r²SCAN single point with band energies (4 atoms, 4,056 k-points, bands at 670 k-points, spin-polarised): 30 s on 16 vCPUs (Intel Xeon).", "Together these used 44 vCPU-minutes."]}}